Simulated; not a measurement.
{"formula": "LaCuS2", "space_group": "Pnma", "property": "Bader charges", "method": {"name": "r²SCAN, with Bader's analysis of the density", "program": "our DFT code", "known_error": "In our tests on over 100 crystals, our DFT code's and VASP's mean charges of an element differed by 0.01 e in the median, and by about 0.3 e at most, in perchlorates, where our DFT code's match a calculation with all the electrons."}, "notes": ["A Bader charge is not an oxidation state: in a salt it's usually smaller, and in an alloy it also counts how the atoms share the space.", "Our own script averages the atoms' charges, and gives any maximum of the density on a bond between two like atoms of a non-metal or metalloid to those atoms.", "The remaining notes are on the crystal's structure and ground state.", "r²SCAN puts Cu's and Ag's filled d levels too high, so such a compound's gap is typically 0.6 to 1.1 eV too narrow, and can close."], "caution": "The crystal's structure or ground state is in some doubt; see the notes after the results.", "values": {"mean_charges_e": {"La": 1.9, "Cu": 0.5, "S": -1.2}, "mean_basin_volumes_Å3": {"La": 21.4, "Cu": 13.9, "S": 29.1}}, "structure": {"cell": {"a": 14.406, "b": 4.114, "c": 6.318}, "sites": [["La", "4c", 0.1359, 0.25, 0.0162], ["Cu", "4c", 0.459, 0.25, 0.1266], ["S", "4c", 0.3076, 0.25, 0.242], ["S", "4c", 0.468, 0.25, 0.7546]], "relaxed_in": "r²SCAN", "starting_structure": "a guess, made by putting other elements into another crystal's structure, and relaxing or resizing it with learned potentials"}, "ground_state": {"method": "r²SCAN", "program": "our DFT code", "energy_above_hull_meV_per_atom": 78, "magnetic_order": "none"}, "notes_on_the_results": {"notes": ["The remaining notes are on the crystal's structure and ground state.", "The crystal lies 78 meV per atom above another structure of this formula, one from our own calculations in space group Pnma too but with its atoms arranged differently.", "Another structure of this formula, a measured one (COD 2107253) in space group P2_1/c, lies 66 meV per atom below the crystal."]}, "run_times": {"this_property": ["Our DFT code, r²SCAN single point with Bader charges (16 atoms, 112 k-points): 22 s on 4 vCPUs (AMD EPYC)."]}}